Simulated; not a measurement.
{"formula": "SrP", "space_group": "P-62m", "property": "Seebeck coefficient against doping and temperature", "of": {"carriers": "electrons"}, "method": {"name": "Boltzmann equation at a constant relaxation time, on HSE06's bands with spin–orbit coupling, as our own script fitted them to its levels and r²SCAN's", "program": "The DFT code and BoltzTraP2 26.3.1", "known_error": "In our tests on 16 doped crystals with gaps under 1 eV in r²SCAN, it missed 66 measured coefficients by 20 μV/K in the median, and nine in ten by under 70."}, "notes": ["BoltzTraP2 interpolated the bands from 132 k-points that symmetry leaves distinct, and misses further points near the edges by about 1 meV.", "Each mass is that of one parabolic band with as many electrons and the same conductivity or Seebeck coefficient.", "The values without an axis are for grains of all orientations side by side.", "While one sign of carrier conducts, the coefficient depends on how the relaxation time changes with energy, and not on its length. The second set of values has scattering in proportion to the density of states, which in doped crystals missed measurements by more, nearly always falling short, and sometimes had the wrong sign.", "Doping only moves the Fermi level in the static crystal's bands, which is crude at 10²¹ per cm³. Phonon drag and polarons are left out, and whether the crystal can be so doped or so heated isn't calculated."], "caution": "Some of these results are doubtful; see the notes after them.", "values": {"net_doping_per_cm3": [1e+18, 1e+19, 1e+20, 1e+21], "seebeck_coefficient_microvolt_per_K": {"300 K": [-399, -210, -76, -46], "600 K": [-508, -314, -152, -88], "900 K": [-593, -401, -227, -125]}, "seebeck_coefficient_with_scattering_by_density_of_states_microvolt_per_K": {"300 K": [-341, -157, -34, 22], "600 K": [-433, -239, -73, 30], "900 K": [-494, -299, -118, 9]}, "seebeck_coefficient_by_axis_microvolt_per_K": {"a": {"300 K": [-390, -201, -63, -45], "600 K": [-489, -295, -133, -87], "900 K": [-565, -381, -210, -126]}, "c": {"300 K": [-401, -212, -79, -46], "600 K": [-512, -318, -156, -88], "900 K": [-599, -406, -230, -125]}}, "conductivity_over_relaxation_time_1e18_per_ohm_m_s": {"300 K": [0.09, 0.88, 7.9, 46], "600 K": [0.081, 0.8, 7.2, 43], "900 K": [0.067, 0.66, 6.1, 40]}, "conductivity_over_relaxation_time_by_axis_1e18_per_ohm_m_s": {"a": {"300 K": [0.029, 0.28, 2.2, 10], "600 K": [0.024, 0.23, 1.9, 9.5], "900 K": [0.018, 0.17, 1.5, 8.9]}, "c": {"300 K": [0.21, 2.1, 19, 120], "600 K": [0.2, 1.9, 18, 110], "900 K": [0.17, 1.6, 15, 100]}}, "undoped_seebeck_coefficient_microvolt_per_K": {"600 K": -357, "900 K": -245}, "undoped_seebeck_coefficient_with_scattering_by_density_of_states_microvolt_per_K": {"600 K": -675, "900 K": -443}, "undoped_seebeck_coefficient_by_axis_microvolt_per_K": {"a": {"600 K": 187, "900 K": 200}, "c": {"600 K": -589, "900 K": -428}}, "undoped_conductivity_over_relaxation_time_1e18_per_ohm_m_s": {"600 K": 9.3e-05, "900 K": 0.0067}, "undoped_conductivity_over_relaxation_time_by_axis_1e18_per_ohm_m_s": {"a": {"600 K": 4.2e-05, "900 K": 0.0029}, "c": {"600 K": 0.0002, "900 K": 0.014}}, "undoped_carriers_of_each_sign_per_cm3": {"600 K": 770000000000000.0, "900 K": 6.6e+16}, "fermi_level_above_the_conduction_band_bottom_eV": {"300 K": [-0.05, 0.01, 0.14, 0.38], "600 K": [-0.17, -0.04, 0.12, 0.36], "900 K": [-0.32, -0.14, 0.06, 0.32]}, "conductivity_mass_in_electron_masses": {"300 K": [0.31, 0.32, 0.36, 0.61], "600 K": [0.35, 0.35, 0.39, 0.65], "900 K": [0.42, 0.43, 0.47, 0.71]}, "seebeck_mass_in_electron_masses": {"300 K": [0.48, 0.49, 0.57, 1.6], "600 K": [0.56, 0.57, 0.67, 1.5], "900 K": [0.74, 0.76, 0.87, 1.6]}, "highest_power_factor_over_relaxation_time_1e10_W_per_m_K2_s": {"300 K": 9.8, "600 K": 33, "900 K": 62}, "doping_at_that_power_factor_per_cm3": {"300 K": 9e+20, "600 K": 1e+21, "900 K": 1e+21}, "seebeck_coefficient_at_that_power_factor_microvolt_per_K": {"300 K": -47, "600 K": -88, "900 K": -125}, "with_a_coefficient_of_at_least_100_microvolt_per_K": {"highest_power_factor_over_relaxation_time_1e10_W_per_m_K2_s": {"300 K": 4.7, "600 K": 27}, "doping_at_that_power_factor_per_cm3": {"300 K": 4e+19, "600 K": 5e+20}, "seebeck_coefficient_at_that_power_factor_microvolt_per_K": {"300 K": -118, "600 K": -100}}, "gap_of_these_bands_eV": 1.12}, "structure": {"cell": {"a": 8.045, "c": 6.025}, "sites": [["Sr", "3f", 0.3049, 0, 0], ["Sr", "3g", 0.6399, 0, 0.5], ["P", "2e", 0, 0, 0.3133], ["P", "4h", "1/3", "2/3", 0.1919]], "relaxed_in": "r²SCAN+rVV10", "starting_structure": "a measured one from the Crystallography Open Database"}, "ground_state": {"method": "r²SCAN+rVV10", "program": "dft", "energy_above_hull_meV_per_atom": 0, "magnetic_order": "none"}, "notes_on_the_results": {"notes": ["The bands are r²SCAN's, corrected by a fit to HSE06's own levels at 46 k-points. Near the edges the fit misses a point that is left out of it by about 2 meV, on average.", "The bands have a gap of 1.12 eV, against a gap of 0.74 eV in r²SCAN with spin–orbit coupling.", "Within 0.3 eV of their bottom, the conduction bands have minima at A (one valley). Valleys with a barrier of under 15 meV between them count as one.", "The undoped values hang on the gap, and the coefficient above all on the assumption that electrons and holes have the same relaxation time. At 600 and 900 K they hold only for a perfect crystal, since a real one's defects can outnumber so few carriers. At 600 K the coefficient can be tens of μV/K off, since the sums count no state over 18 kT from the Fermi level. At 300 K the gap is too wide for the sums to give them.", "The highest power factor is sought among the dopings of 10¹⁷ to 10²¹ per cm³ that give the coefficient the carriers' own sign, and leave the Fermi level within 0.5 eV of the gap. At 600 and 900 K it is still rising at one of those limits. At 300 and 600 K its coefficient is under 100 μV/K in size, so the carriers' own conduction of heat would leave a poor thermoelectric.", "The remaining notes are on the crystal's structure and ground state.", "At its size, the gap in r²SCAN+rVV10 is typically 20 to 40% too narrow, by our tests, and can be under half the real one."]}, "run_times": {"this_property": ["r²SCAN single point, 2 runs (12 atoms): 9 s (36 k-points) and 14 s (150 k-points) on 4 vCPUs (AMD EPYC).", "r²SCAN single point with band energies (12 atoms, 80 k-points, bands at 64 k-points): 10 s on 16 vCPUs (AMD EPYC).", "r²SCAN single point with band energies, 2 runs (12 atoms, 80 k-points): 14 s (bands at 11 k-points) and 16 s (bands at 23 k-points) on 4 vCPUs (AMD EPYC).", "r²SCAN+SOC single point with band energies, 7 runs (12 atoms, 80 k-points): from 12 s (bands at 4 k-points) to 47 s (bands at 73 k-points) on 16 vCPUs (AMD EPYC), summing to 2.8 min.", "Gaussian-process model of a hybrid's correction to the bands, 3 runs: 1 to 3 s each on 4 vCPUs (AMD EPYC), summing to 6 s.", "HSE06+SOC single point with band energies, 2 runs (12 atoms, 12 k-points, light settings): 8.6 min (bands at 19 k-points) and 11 min (bands at 23 k-points) on 16 vCPUs (AMD EPYC).", "BoltzTraP2, band interpolation and Boltzmann transport (12 atoms, 18 bands, 132 irreducible k-points): 12 s on 4 vCPUs (AMD EPYC).", "BoltzTraP2, band interpolation and search for valleys (12 atoms, 18 bands, 132 irreducible k-points): 7 s on 4 vCPUs (AMD EPYC).", "Together these used 6.0 vCPU-hours."]}}